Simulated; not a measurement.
{"formula": "Ca2PtIn3", "space_group": "P6_3/mmc", "property": "orbital make-up of the electronic states", "method": {"name": "r²SCAN, with Löwdin's projections of the states", "program": "our DFT code", "known_error": "In our tests on 61 crystals, our DFT code and VASP agreed within 0.05 eV on a centre and 1 point on a share nine times in ten, but another choice of orbitals often changes a share by 10 to 60% of itself, and typically moves a centre by 0.1 eV, or by 0.3 for an early metal's d and 0.7 for a metal's p."}, "notes": ["Our DFT code projects the states on free atoms' orbitals, made orthogonal by Löwdin's method, and our own script averages over energy, so counts and shares are approximate.", "A shell's centre is the mean energy of the middle 80% of its filled states, over all its element's atoms, and its marks are the means around their 10% and 90% points. Its count includes its share of the bonds, so a formally empty shell has one too.", "Energies are from the Fermi level, and states are counted down to −12 eV, or −17 for In 5s and In 5p. A shell may have gaps between its marks, so its centre is a mean and needn't be a level. Weight in a distant band can pull a mark far out, and the centre too.", "Densities of states are of both spins, and are converged to about 5%, except beside narrow peaks and in dips. Those at the Fermi level are averaged over about 0.1 eV, so beside a steep edge they take in its tail.", "The rest of the states lies in shells that aren't named, such as most elements' outer s, or in no orbital, as between the atoms. Most metals' empty p shells aren't projected on, so their neighbours' counts and shares take in part of that weight.", "The empty d shell of Ca is projected on for the shares, and not for the counts.", "The d shell of Ca is wide enough to take in part of the neighbours' states, so its weight at the Fermi level can be too high.", "These states are calculated without spin–orbit coupling, which would split In 5p and Pt 5d."], "values": {"filled_shells": {"Pt 5d": {"electrons_per_atom": 9.1, "centre_eV": -3.18, "lower_mark_eV": -4.3, "upper_mark_eV": -2.1}, "In 5s": {"electrons_per_atom": 1.2, "centre_eV": -5.93, "lower_mark_eV": -8.7, "upper_mark_eV": -2.0}, "In 5p": {"electrons_per_atom": 2.6, "centre_eV": -2.84, "lower_mark_eV": -6.9, "upper_mark_eV": -0.5}}, "states_at_the_fermi_level_per_eV_per_atom": 0.31, "mean_states_per_eV_per_atom_in_ranges_from_the_fermi_level": {"−1.5 to 0 eV": 0.44, "−0.3 to 0 eV": 0.34, "0 to 0.3 eV": 0.31, "0 to 1.5 eV": 0.45}, "shares_at_the_fermi_level_percent": {"In 5p": 49, "Ca 3d": 26, "Pt 5d": 10, "In 5s": 7, "the rest": 8}, "states_at_the_fermi_level_per_eV_per_atom_of_its_element": {"Ca 3d": 0.24, "Pt 5d": 0.18, "In 5s": 0.041, "In 5p": 0.3}}, "structure": {"cell": {"a": 5.964, "c": 9.144}, "sites": [["Ca", "4f", "1/3", "2/3", 0.0559], ["Pt", "2a", 0, 0, 0], ["In", "6h", 0.8344, 0.6688, 0.25]], "relaxed_in": "r²SCAN", "starting_structure": "a calculated one from the Alexandria database"}, "ground_state": {"method": "r²SCAN", "program": "our DFT code", "energy_above_hull_meV_per_atom": 79, "magnetic_order": "none"}, "notes_on_the_results": {"notes": ["Within 1.5 eV of the Fermi level the density of states, per eV and atom and averaged over about 0.1 eV, is highest (0.73) at +1.15 eV. Within 1.5 eV of the Fermi level it is lowest (0.28) at +0.55 eV."]}, "run_times": {"this_property": ["Our DFT code, r²SCAN single point with density of states, 2 runs (12 atoms, 196 k-points, 1,183-point k-mesh for the density of states): 18 to 19 s each on 16 vCPUs (AMD EPYC).", "Of these, the runs added for the analysis of the shells (methods run: r²SCAN) used 4.8 vCPU-minutes.", "Of these, the runs added for the analysis of the Fermi level (methods run: r²SCAN) used 5.1 vCPU-minutes.", "A calculation may also rest on runs that weren't added for it."]}}